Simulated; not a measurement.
{"formula": "KTiSn2Cl8", "space_group": "P2/m", "property": "band gap", "method": {"name": "HSE06, without phonons or spin–orbit coupling, but for the values that name the coupling", "program": "dft", "known_error": "In our tests on 44 magnetic insulators of 3d metals, HSE06 missed the measured gap, mostly an edge of absorption, by 0.7 eV on average, and was usually too wide."}, "notes": ["Whether the gap is direct is judged in the zone of the magnetic cell, which is twice as large as the crystal's primitive cell and folds its bands.", "Excitations within a partly filled d shell can absorb light far below this gap.", "That is with the moments along c, and is only an estimate, since a magnet's band edges may be other states in the two methods.", "The remaining notes are on the crystal's structure and ground state.", "r²SCAN+U+rVV10 can choose the wrong magnetic order, or give one to a crystal that really has none.", "A U can give moments to a compound with one d electron that really has none, as it does the metal SrVO₃, and VO₂, whose ions really pair."], "structure": {"cell": {"a": 6.3, "b": 8.26, "c": 6.564, "beta": 92.14}, "sites": [["K", "1a", 0, 0, 0], ["Ti", "1b", 0, 0.5, 0], ["Sn", "2l", 0.5, 0.2575, 0.5], ["Cl", "2m", 0.2717, 0, 0.6238], ["Cl", "2n", 0.1976, 0.5, 0.6945], ["Cl", "4o", 0.2427, 0.2897, 0.1421]], "relaxed_in": "r²SCAN+U+rVV10 (U = 1.4 eV on Ti)", "starting_structure": "a calculated one from the Alexandria database"}, "values": {"band_gap_eV": 2.54, "gap_type": "indirect", "least_direct_gap_eV": 2.57, "band_gap_with_spin_orbit_eV": 2.53, "sizes_of_the_largest_moments_within_atomic_spheres_μB": {"Ti": 0.82}}, "ground_state": {"method": "r²SCAN+U+rVV10", "program": "dft", "energy_above_hull_meV_per_atom": 71, "band_gap_eV": 1.69, "band_gap_with_spin_orbit_eV": 1.68, "magnetic_order": "antiferromagnetic"}, "notes_on_the_results": {"notes": ["The gap with spin–orbit coupling is HSE06's, less the 0.01 eV that the coupling takes from the gap in r²SCAN+U+rVV10 on this structure."]}, "run_times": {"this_property": ["HSE06 single point with band energies (24 atoms, 12 k-points, bands at 3 k-points, spin-polarised): 43 s on 32 vCPUs (Intel Xeon)."]}}